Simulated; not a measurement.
{"material": "amorphous Hf₅₅Al₂₅Si₁₃Ti₇ oxide", "nominal_atomic_percent": {"Al": 8.7, "Hf": 19.13, "O": 65.22, "Si": 4.52, "Ti": 2.43}, "how_its_cells_were_made": "The learned potential PET-MAD-S 1.6 cooled 6 melts of about 99 atoms (starting temperature 3600 to 4300 K) at 80 to 96 K/ps, with its pressure corrected to DFT's, to 45% of their starting temperature, and then to 300 K in a few ps. VASP, in r²SCAN+rVV10 without spin, then relaxed each glass's atoms and volume at 0 K. Springs kept the hot anions from pairing. So fast a quench leaves more disorder than a real glass has, and the composition may really crystallise or unmix.", "cells": 6, "density": {"method": "The volume that VASP's r²SCAN+rVV10 gave after the learned potential's quench.", "known_error": "It was 4% from the measured density (root mean square) in 45 oxide glasses and dense films.", "g_per_cm3": 6.86}, "thermal_conductivity": {"method": "Calculated by the harmonic theory of Allen and Feldman, in r²SCAN+rVV10 without spin, by our plane-wave PAW DFT code. That relaxed each cell's atoms again at its volume, to 0.003 eV/Å, and found its force constants by perturbation theory, at 500 eV and Γ. They were interpolated to 4×4×4 wavevectors, with the long-ranged forces of the Born charges. A mode's diffusivity sums its couplings to the others by the heat flux, and we gave that sum's delta function a Gaussian's standard deviation of 1.3 meV, which is four spacings of the lower half of the modes. The modes have Bose–Einstein statistics, and the structure is frozen at every temperature. Anharmonicity, the long free paths of sound waves, any electrons' heat and a film's interfaces are left out.", "known_error": "It usually reads low, and it failed its check on films. For about 55 bulk oxide glasses at room temperature, it gave a median 0.8 of the measured value, and 0.65 to 1.1 for eight in ten. About a quarter of those were measured as diffusivities, which we multiplied by our own heat capacities. For 19 oxide and nitride films the median was 0.8 too, but that range was 0.5 to 1.6, and it predicted the changes between one laboratory's films no better than assuming none. In–Zn and In–Ga–Zn oxides read 0.45 to 0.75, and no oxide of Hf or Zr could be checked. Other temperatures are nearly unchecked, and the cold values can be much lower still, as Si₃N₄'s was at 100 K.", "numerical_tests": "In tests on three to fourteen oxide cells each, other k-points, a higher cutoff or HSE06 moved the value at 300 K by under 2%. Twice the atoms moved Al₂O₃'s by 2%, and SiO₂'s by −1 ± 8%. VASP's force constants, with our own sum, agreed within 3% in two cells.", "at_300_k_w_per_m_k": 0.809, "its_standard_error_over_the_cells": 0.01, "by_cell_at_300_k_w_per_m_k": {"1": 0.813, "2": 0.811, "3": 0.772, "4": 0.841, "5": 0.847, "6": 0.768}, "thermal_diffusivity_at_300_k_mm2_per_s": 0.331, "by_temperature_w_per_m_k": {"100 K": 0.362, "150 K": 0.521, "200 K": 0.645, "250 K": 0.739, "300 K": 0.809, "400 K": 0.899, "500 K": 0.951, "600 K": 0.982}}, "minimum_thermal_conductivity": {"method": "Cahill and Pohl's formula, for comparison, with the speeds of sound from Voigt's averages of VASP's r²SCAN+rVV10 elastic constants. For those a learned potential proposed how the ions follow a strain.", "known_error": "For about 75 oxides and nitrides, the value at 300 K was a median 1.0 times the measured one, and 0.7 to 1.6 for eight in ten. Such cells' Young's moduli average about a fifth under the measured ones, so the speeds are probably a tenth low.", "longitudinal_and_transverse_speeds_km_per_s": [5.15, 2.74], "at_300_k_w_per_m_k": 1.0, "at_high_temperature_w_per_m_k": 1.1}, "thermodynamics": {"method": "Our harmonic sums over the same r²SCAN+rVV10 modes of our DFT code, at constant volume.", "known_error": "They weren't checked against measurements. They leave out anharmonicity, expansion, the glass transition and the configurational entropy.", "heat_capacity_j_per_g_k": {"100 K": 0.136, "150 K": 0.21, "200 K": 0.272, "250 K": 0.32, "300 K": 0.357, "400 K": 0.406, "500 K": 0.436, "600 K": 0.454}, "vibrational_entropy_at_300_k_j_per_k_and_mole_of_atoms": 17.6, "zero_point_energy_mev_per_atom": 78.3}, "vibrations": {"method": "Our sums over the same harmonic r²SCAN+rVV10 modes and Allen–Feldman diffusivities of our DFT code, with the cells pooled. A participation ratio is 1 where all atoms share a mode's energy equally.", "known_error": "They weren't checked against measurements. In four cells of various glasses, VASP's wavenumbers agreed within about 5 cm⁻¹ (root mean square). So small a cell describes the lowest band poorly, and overstates a localised mode's participation ratio.", "columns": ["per cent of the modes", "their mean diffusivity in mm²/s", "per cent of the conductivity at 300 K", "their mean participation ratio at Γ", "per cent of the infrared intensity at Γ, by the Born charges of every cell"], "by_wavenumber_per_cm": {"0 to 100": [7.6, 0.556, 18.0, 0.18, 0.7], "100 to 200": [15.6, 0.343, 22.0, 0.28, 3.9], "200 to 300": [14.5, 0.306, 16.9, 0.4, 10.5], "300 to 400": [13.7, 0.313, 14.7, 0.39, 15.7], "400 to 500": [13.2, 0.297, 11.6, 0.36, 18.2], "500 to 600": [11.6, 0.28, 8.1, 0.32, 17.9], "600 to 700": [7.8, 0.285, 4.5, 0.27, 10.5], "700 to 800": [6.5, 0.266, 2.8, 0.21, 8.1], "800 to 900": [4.9, 0.171, 1.0, 0.13, 5.9], "900 to 1000": [3.1, 0.128, 0.4, 0.08, 5.2], "1000 to 1100": [1.0, 0.098, 0.1, 0.03, 2.6], "1100 to 1200": [0.3, 0.044, 0.0, 0.03, 0.9]}}, "dielectric_response": {"method": "Perturbation theory in r²SCAN+rVV10 by our DFT code, on a shifted 2×2×2 mesh, with the ions' part from the harmonic modes at Γ. One soft mode can dominate that part in a cell, so these are medians over every cell.", "known_error": "These weren't themselves checked against measurements. In 356 oxide cells both constants were a median 2% above those of a method in VASP, whose static constant erred by about 25% against measured oxides. That one was 1.6 to 1.8 times too high for five of nine films with much La or Zr, and only 0.4 to 0.6 of the four highest measured constants, those of Nb₂O₅, SrTa₂O₆, LaLuO₃ and a bismuth borate.", "electronic_dielectric_constant": 3.77, "static_dielectric_constant": 15.1, "mean_born_charges_e": {"Al": 3.03, "Hf": 4.83, "O": -2.23, "Si": 3.52, "Ti": 4.52}}, "run_times": ["r²SCAN+rVV10 relaxation, perturbation theory with a field and Allen–Feldman sums in our DFT code, 6 runs (98 to 103 atoms): 613 to 1,124 s each on 16 vCPUs (AMD EPYC)."]}